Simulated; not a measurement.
{"material": "amorphous Ti₀.₆Be₀.₄O₁.₁₆N₀.₂₉ on 4H-SiC", "family": "amorphous insulators on GaN and silicon carbide", "design": {"channel": "4H-SiC", "host": "Ti", "guest": "Be", "share": 0.4, "nitrogen": 0.2}, "what": "band alignment of amorphous Ti₀.₆Be₀.₄O₁.₁₆N₀.₂₉ on 4H-SiC(0001)", "method": "The line-up is the mean of 10 stacks in r²SCAN, and the insulator's edges are the median of 6 vibrating cells in dielectric-dependent PBE0. All were quenched with the learned potential PET-MAD. The channel's edges are HSE06's, with spin–orbit coupling. The code is our DFT code, but for the channel's lattice and spin–orbit shift and the permittivity, which are VASP's. The interfaces are abrupt, with no interlayer. A stack has a gap if r²SCAN gives it over 0.3 eV at its one k-point. The others are averaged in, and the barriers are unsound if they are the majority. The optical permittivity is from r²SCAN in VASP.", "check_against_measurements": {"summary": "Barriers for holes were compared with 18 photoemission values from three groups, mostly of simple oxides on GaN. A change of insulator within one group's values was 0.63 eV off, against 1.03 eV for predicting no change, but among the metal oxides alone it was hardly better than predicting no change. Barriers for electrons failed the same check (1.6 eV off, no better than no change), and oxynitrides, the interface's own dipole and the other properties are unchecked.", "properties": {"barrier for holes": {"bar": "missed, with an error in a change of 0.63 eV, where 0.5 was allowed and predicting no change gives 1.03", "least_change_taken_as_resolved": "0.65 eV"}}, "failed": {"barrier for electrons": "an error in a change of 1.63 eV, against a bar of 0.50 and 1.60 for predicting no change"}}, "known_limit": "Against 12 measured cases on GaN and SiC, ten of this method's conduction edges were within about 0.8 eV, as often high as low. MgO's was about 3 eV too low, and that of an oxide of Al and Ti 1.5 eV too high. So a change in the barrier for electrons between insulators was no better than predicting none.", "caveats": ["By our own rule, a cell is partly crystallised if its cations' strongest Bragg peak is over half a perfect crystal's. Glassy ones have 0.15 to 0.4 of it, and some lie between.", "The hybrid's gaps of these glasses can miss those of real films by about 2 eV either way. Silica's is 9.9 eV against a measured 8.9 (Afanas'ev and Stesmans, 2000), and MgO's barriers on GaN are 2.3 eV for holes and 0.1 for electrons, against a measured 1.2 and 2.8 (Supardan and colleagues, 2019)."], "percent_of_stacks_with_a_gap": 100.0, "channel_gap_ev": 3.137, "values": {"electron_barrier_ev": -0.833, "hole_barrier_ev": 1.401, "insulator_gap_ev": 3.704, "density_g_cm3": 3.389, "optical_permittivity": 5.119}, "standard_errors_of_sampling": {"electron_barrier_ev": 0.093, "hole_barrier_ev": 0.052, "insulator_gap_ev": 0.104, "density_g_cm3": 0.022, "optical_permittivity": 0.064}, "partly_crystallised_but_counted_with_the_rest": {"stacks": "0 of 10", "cells_of_the_glass": "0 of 6"}, "definitions": "The barrier for holes is the channel's valence edge less the insulator's, and that for electrons is the insulator's conduction edge less the channel's. By our own rule, the glass's valence edge passes over one filled level for every 20 anions, which in oxides usually puts it 0.2 to 0.7 eV under the highest, and with nitrogen can put it further. Its conduction edge passes over up to as many empty levels that are spread over fewer than ten atoms.", "run_times": ["r²SCAN and HSE06 on the channel's crystal in our DFT code (8 atoms): 8 s on 16 vCPUs (Intel Xeon).", "melt, quench and vibrations of the glass with PET-MAD, 6 runs (118 atoms): 3,501 to 4,304 s each on 4 vCPUs (AMD EPYC).", "r²SCAN relaxation of the glass in our DFT code, 6 runs (118 atoms): 172 to 465 s each on 16 vCPUs (AMD EPYC, Intel Xeon).", "levels of the glass in our DFT code, once with HSE06 and twice with dielectric-dependent PBE0, 6 runs (118 atoms): 264 to 665 s each on 16 vCPUs (AMD EPYC, Intel Xeon).", "melt and quench of the insulator on the channel with PET-MAD, 10 runs (289 atoms): 731 to 1,767 s each on 16 vCPUs (AMD EPYC, Intel Xeon).", "r²SCAN relaxation of the stack in our DFT code, 10 runs (385 atoms): 224 to 395 s each on 16 vCPUs (Intel Xeon)."]}